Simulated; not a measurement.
{"formula": "La4Cu3MoO12", "space_group": "P2_1/m", "property": "altermagnetism and spin splitting", "method": {"name": "r²SCAN+U (U = 3 eV on Cu and 2.7 eV on Mo)", "program": "dft", "known_error": "Its classing of a given order agreed with a second analysis for all 137 antiferromagnets in our tests, so it is as sure as the calculated order and structure."}, "notes": ["These values belong to the calculated collinear order, which may well not be the real one, and another order would have others.", "In the calculated order, spins are opposed in all of the Cu1–Cu2 pairs at 3.40 Å and in none of the Cu2–Cu3 pairs at 3.42 Å. An element's sites are numbered as they come in the structure. The real crystal's pattern can be another.", "The remaining notes are on the crystal's structure and ground state.", "A non-collinear magnetic order, of which none was calculated, may be lower.", "In our tests on ten oxides and oxychlorides of divalent Cu, the gap in r²SCAN with a U missed measured ones by 0.4 eV on average, and was from 1.0 too narrow to 0.4 too wide.", "r²SCAN+U can choose the wrong magnetic order, or give one to a crystal that really has none."], "caution": "The crystal's structure or ground state is in some doubt; see the notes after the results.", "structure": {"cell": {"a": 6.884, "b": 10.948, "c": 7.93, "beta": 90.06}, "sites": [["La", "4f", 0.2385, 0.0006, 0.1303], ["La", "4f", 0.2501, 0.0008, 0.6201], ["Cu", "2e", 0.4588, 0.25, 0.3697], ["Cu", "2e", 0.8882, 0.25, 0.1587], ["Cu", "2e", 0.8913, 0.25, 0.5902], ["Mo", "2e", 0.419, 0.25, 0.8769], ["O", "2e", 0.2869, 0.25, 0.0756], ["O", "2e", 0.2877, 0.25, 0.6785], ["O", "2e", 0.6841, 0.25, 0.8749], ["O", "2e", 0.7454, 0.25, 0.3752], ["O", "4f", 0.0834, 0.5843, 0.8732], ["O", "4f", 0.0828, 0.585, 0.377], ["O", "4f", 0.4141, 0.0846, 0.3737], ["O", "4f", 0.4188, 0.0761, 0.8771]], "relaxed_in": "r²SCAN+U (U = 3 eV on Cu and 2.7 eV on Mo)", "starting_structure": "a calculated one from the Materials Project"}, "values": {"is_altermagnet": false, "largest_spin_moment_within_a_sphere_μB": 0.62}, "ground_state": {"method": "r²SCAN+U", "program": "dft", "energy_above_hull_meV_per_atom": 16, "magnetic_order": "antiferromagnetic", "kind_of_order_is_decided_in_this_method": false}, "notes_on_the_results": {"notes": ["It isn't an altermagnet, since an inversion takes one spin's atoms to the other's, which makes the two spins' bands the same at every k-point. None of the orders that were searched is one.", "The remaining notes are on the crystal's structure and ground state.", "The magnetic order is undecided, since the lowest states are too close to rank with confidence."]}}